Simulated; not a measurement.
{"formula": "C30H36Br2N2O4", "space_group": "P-1", "property": "Bader charges", "method": {"name": "r²SCAN+rVV10, with Bader's analysis of the density", "program": "our DFT code", "known_error": "In our tests on over 100 crystals, our DFT code's and VASP's mean charges of an element differed by 0.01 e in the median, and by about 0.3 e at most, in perchlorates, where our DFT code's match a calculation with all the electrons."}, "notes": ["Sites are numbered by element in the order of the structure's list, and are given only where an element's atoms differ by 0.05 e or more.", "A Bader charge is not an oxidation state: in a salt it's usually smaller, and in an alloy it also counts how the atoms share the space.", "Our own script averages the atoms' charges, and gives any maximum of the density on a bond between two like atoms of a non-metal or metalloid to those atoms."], "caution": "The crystal's structure or ground state is in some doubt; see the notes after the results.", "structure": {"cell": {"a": 4.519, "b": 8.245, "c": 18.203, "alpha": 86.94, "beta": 85, "gamma": 89.33}, "sites": [["C", "2i", 0.0407, 0.0674, 0.4756], ["C", "2i", 0.0559, 0.6438, 0.5666], ["C", "2i", 0.1162, 0.7857, 0.515], ["C", "2i", 0.1523, 0.4622, 0.253], ["C", "2i", 0.168, 0.5907, 0.1226], ["C", "2i", 0.196, 0.7188, 0.9918], ["C", "2i", 0.2342, 0.8443, 0.8607], ["C", "2i", 0.2466, 0.6074, 0.2014], ["C", "2i", 0.2539, 0.4819, 0.3294], ["C", "2i", 0.2707, 0.0554, 0.4179], ["C", "2i", 0.2672, 0.7355, 0.0713], ["C", "2i", 0.3091, 0.8599, 0.9399], ["C", "2i", 0.3364, 0.7725, 0.4583], ["C", "2i", 0.356, 0.2029, 0.3712], ["C", "2i", 0.4098, 0.9055, 0.4092], ["H", "2i", 0.0452, 0.2926, 0.0099], ["H", "2i", -0.0062, 0.8452, 0.8569], ["H", "2i", 0.0726, 0.4254, 0.8777], ["H", "2i", 0.089, 0.5524, 0.7431], ["H", "2i", 0.1455, 0.7191, 0.2229], ["H", "2i", 0.1454, 0.5865, 0.3544], ["H", "2i", 0.1632, 0.8467, 0.0925], ["H", "2i", 0.2176, 0.974, 0.9608], ["H", "2i", 0.2485, 0.3508, 0.2307], ["H", "2i", 0.2702, 0.4792, 0.1014], ["H", "2i", 0.292, 0.6047, 0.9718], ["H", "2i", 0.3201, 0.7303, 0.8388], ["H", "2i", 0.3286, 0.9429, 0.8238], ["H", "2i", 0.4552, 0.6584, 0.4527], ["H", "2i", 0.4875, 0.6241, 0.2012], ["H", "2i", 0.4935, 0.4974, 0.3268], ["H", "2i", 0.4496, 0.1313, 0.0586], ["H", "2i", 0.5076, 0.7518, 0.0726], ["O", "2i", 0.2044, 0.5194, 0.5629], ["O", "2i", 0.4268, 0.7915, 0.6735], ["N", "2i", 0.1798, 0.3414, 0.3804], ["Br", "2i", 0.3036, 0.1389, 0.6691]], "relaxed_in": "r²SCAN+rVV10", "starting_structure": "a measured one from the Crystallography Open Database"}, "values": {"mean_charges_e": {"C": 0.23, "H": 0.01, "O": -1.2, "N": -1.27, "Br": 0.0}, "charges_of_unlike_sites_e": {"C1": 0.01, "C2": 1.5, "C3": -0.01, "C4": 0.03, "C5": 0.03, "C6": 0.03, "C7": -0.01, "C8": 0.03, "C9": 0.32, "C10": 0.02, "C11": 0.03, "C12": 0.04, "C13": 0.02, "C14": 1.48, "C15": -0.08, "H1": -0.02, "H2": -0.01, "H3": -0.01, "H4": 0.02, "H5": -0.02, "H6": 0.07, "H7": -0.01, "H8": -0.01, "H9": 0.02, "H10": -0.01, "H11": -0.02, "H12": 0.0, "H13": 0.01, "H14": 0.18, "H15": -0.01, "H16": 0.07, "H17": -0.02, "H18": -0.01}, "mean_basin_volumes_Å3": {"C": 8.3, "H": 6.9, "O": 16.2, "N": 11.1, "Br": 33.9}}, "ground_state": {"method": "r²SCAN+rVV10", "program": "our DFT code", "energy_above_hull_meV_per_atom": 159, "magnetic_order": "none"}, "notes_on_the_results": {"notes": ["The basins leave out 3% of the cell, where the density is under 0.001 electrons per bohr³.", "The remaining notes are on the crystal's structure and ground state.", "In our tests on crystals of molecules, so narrow a gap in r²SCAN+rVV10 was typically 25 to 40% narrower than HSE06's, which may itself be too narrow."]}, "run_times": {"this_property": ["Our DFT code, r²SCAN+rVV10 single point with Bader charges (74 atoms, 60 k-points): 57 s on 16 vCPUs (Intel Xeon)."]}}